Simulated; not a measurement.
{"formula": "Ba(AsF6)2", "space_group": "P1", "property": "surface energy and band edges", "of": {"face": "(0 0 1)", "terminations": ["F, with F at 0.58 Å, F at 1.14 Å and As at 1.36 Å beneath it as cut", "F, with F at 0.52 Å and F at 1.14 Å beneath it as cut"]}, "method": {"name": "r²SCAN+rVV10 on a slab, with HSE06 for the band edges that are marked so", "program": "dft", "known_error": "In our tests on ten faces, ionisation energies were on average 0.4 eV off in HSE06 and 0.8 in r²SCAN, and up to 1.1 and 1.7 too low (MgO), and seven faces' affinities 0.3 and 0.4 eV off on average, and up to 0.9 and 1.2; the surface energy is untested."}, "notes": ["Layers, chains or molecules can stay where the learned potential left them, with forces under the limit, so the outer atoms' moves are unsure.", "The cut breaks no bond between nearest neighbours.", "The slab's two sides differ, so its energy and stress are their means, and any pair of numbers is in the order of the terminations.", "The slab is bare and stoichiometric. A learned potential (PET-OMat) chose its cut and starting positions, from which r²SCAN+rVV10 relaxed it, with its middle held. A reconstruction may have been missed.", "The remaining notes are on the crystal's structure and ground state.", "The gap of a halide in r²SCAN+rVV10 is typically 25 to 35% too narrow, by our tests."], "caution": "Some of these results are doubtful; see the notes after them.", "values": {"mean_surface_energy_J_per_m2": 0.077, "cleavage_energy_meV_per_A2": 9.6, "ionisation_energy_eV": [11.2, 11.25], "electron_affinity_eV": [4.79, 4.83], "ionisation_energy_hse06_eV": [12.44, 12.48], "electron_affinity_hse06_eV": [4.39, 4.43], "mean_tensile_surface_stress_averaged_over_directions_N_per_m": 0.0, "outer_atoms_move_out_from_slab_middle_A": [{"F": 0.0}, {"F": 0.01}]}, "structure": {"cell": {"a": 4.907, "b": 5.307, "c": 9.556, "alpha": 76.6, "beta": 74.54, "gamma": 62.52}, "sites": [["Ba", "1a", 0, 0, 0], ["As", "1a", 0.4859, 0.5433, 0.2646], ["As", "1a", 0.9002, 0.6747, 0.7371], ["F", "1a", 0.0508, 0.512, 0.9065], ["F", "1a", 0.1001, 0.8836, 0.7138], ["F", "1a", 0.0845, 0.7476, 0.2861], ["F", "1a", 0.2105, 0.407, 0.652], ["F", "1a", 0.4546, 0.4612, 0.0965], ["F", "1a", 0.4509, 0.2412, 0.3538], ["F", "1a", 0.5191, 0.8523, 0.1496], ["F", "1a", 0.5228, 0.6446, 0.4104], ["F", "1a", 0.5892, 0.9331, 0.8489], ["F", "1a", 0.6913, 0.4653, 0.7942], ["F", "1a", 0.7356, 0.8453, 0.5885], ["F", "1a", 0.8889, 0.3548, 0.2093]], "relaxed_in": "r²SCAN+rVV10", "starting_structure": "a guess, made by putting other elements into another crystal's structure, and relaxing or resizing it with learned potentials", "slab": {"atoms": 45, "thickness_A": 27.4, "surface_cell": {"a": 4.91, "b": 5.31, "gamma": 62.5}}}, "ground_state": {"method": "r²SCAN+rVV10", "program": "dft", "energy_above_hull_meV_per_atom": 0, "magnetic_order": "none"}, "notes_on_the_results": {"notes": ["The gap is wider than any in our tests, so the band edges may be off by more than in those."]}, "run_times": {"this_property": ["The learned potential PET-OMat, first guess at the structure, which DFT may not use (15 atoms): 13 s on 4 vCPUs (AMD EPYC).", "The learned potential PET-OMat, screening and relaxations of candidate slabs (at most 128 atoms, 12 faces): 7.6 min on 16 vCPUs (AMD EPYC).", "r²SCAN+rVV10 single point, 4 runs (cell with vacuum): from 7 s (30 atoms, 9 k-points) to 30 s (45 atoms, 20 k-points) on 16 vCPUs (AMD EPYC), summing to 79 s.", "r²SCAN+rVV10 single point (15 atoms, 60 k-points): 21 s on 4 vCPUs (AMD EPYC).", "r²SCAN+rVV10 relaxation in a fixed cell, 2 runs (16 k-points, cell with vacuum): 22 s (30 atoms, 4 steps) and 28 s (45 atoms, 2 steps) on 16 vCPUs (Intel Xeon).", "r²SCAN+rVV10 single point with band energies (45 atoms, 20 k-points, bands at 38 k-points, cell with vacuum): 68 s on 16 vCPUs (AMD EPYC).", "r²SCAN+rVV10 single point with band energies, 2 runs (15 atoms, bands at 1 k-point): 12 s (24 k-points) and 16 s (40 k-points) on 4 vCPUs (AMD EPYC).", "HSE06 single point with band energies (15 atoms, 24 k-points, bands at 2 k-points): 25 s on 16 vCPUs (AMD EPYC).", "HSE06 single point (30 atoms, 9 k-points, cell with vacuum): 36 s on 16 vCPUs (AMD EPYC).", "Together these used 3.2 vCPU-hours."]}}